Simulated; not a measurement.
{"formula": "GaP", "space_group": "P6_3mc", "property": "Seebeck coefficient against doping and temperature", "of": {"carriers": "holes"}, "method": {"name": "Boltzmann equation at a constant relaxation time, on r²SCAN's bands with spin–orbit coupling", "program": "The DFT code and BoltzTraP2 26.3.1"}, "notes": ["BoltzTraP2 interpolated the bands from 395 k-points that symmetry leaves distinct, and misses further points near the edges by about 1 meV.", "Each mass is that of one parabolic band with as many holes and the same conductivity or Seebeck coefficient.", "The values without an axis are for grains of all orientations side by side.", "While one sign of carrier conducts, the coefficient depends on how the relaxation time changes with energy, and not on its length. The second set of values has scattering in proportion to the density of states, which in doped crystals missed measurements by more, nearly always falling short, and sometimes had the wrong sign.", "Doping only moves the Fermi level in the static crystal's bands, which is crude at 10²¹ per cm³. Phonon drag and polarons are left out, and whether the crystal can be so doped or so heated isn't calculated.", "The remaining notes are on the crystal's structure and ground state.", "The gap in r²SCAN is typically 20 to 30% too narrow, by our tests."], "caution": "Some of these results are doubtful; see the notes after them.", "values": {"net_doping_per_cm3": [1e+18, 1e+19, 1e+20, 1e+21], "seebeck_coefficient_microvolt_per_K": {"300 K": [470, 281, 121, 38], "600 K": [581, 384, 199, 73], "900 K": [644, 446, 255, 104]}, "seebeck_coefficient_with_scattering_by_density_of_states_microvolt_per_K": {"300 K": [365, 190, 80, 20], "600 K": [499, 306, 140, 39], "900 K": [567, 371, 188, 59]}, "seebeck_coefficient_by_axis_microvolt_per_K": {"a": {"300 K": [467, 280, 121, 36], "600 K": [577, 381, 195, 70], "900 K": [638, 441, 250, 101]}, "c": {"300 K": [478, 286, 123, 41], "600 K": [590, 394, 211, 78], "900 K": [658, 460, 270, 111]}}, "conductivity_over_relaxation_time_1e18_per_ohm_m_s": {"300 K": [0.043, 0.42, 4.2, 40], "600 K": [0.042, 0.42, 4.1, 40], "900 K": [0.041, 0.41, 4.1, 39]}, "conductivity_over_relaxation_time_by_axis_1e18_per_ohm_m_s": {"a": {"300 K": [0.049, 0.47, 4.7, 41], "600 K": [0.046, 0.46, 4.6, 41], "900 K": [0.045, 0.45, 4.4, 40]}, "c": {"300 K": [0.031, 0.31, 3.1, 38], "600 K": [0.032, 0.32, 3.2, 37], "900 K": [0.033, 0.33, 3.4, 37]}}, "undoped_seebeck_coefficient_microvolt_per_K": {"900 K": -426}, "undoped_seebeck_coefficient_with_scattering_by_density_of_states_microvolt_per_K": {"900 K": 279}, "undoped_seebeck_coefficient_by_axis_microvolt_per_K": {"a": {"900 K": -464}, "c": {"900 K": -308}}, "undoped_conductivity_over_relaxation_time_1e18_per_ohm_m_s": {"900 K": 0.0004}, "undoped_conductivity_over_relaxation_time_by_axis_1e18_per_ohm_m_s": {"a": {"900 K": 0.00045}, "c": {"900 K": 0.00029}}, "undoped_carriers_of_each_sign_per_cm3": {"900 K": 3300000000000000.0}, "fermi_level_below_the_valence_band_top_eV": {"300 K": [-0.06, 0.0, 0.09, 0.35], "600 K": [-0.2, -0.08, 0.06, 0.34], "900 K": [-0.36, -0.18, 0.02, 0.33]}, "conductivity_mass_in_electron_masses": {"300 K": [0.66, 0.67, 0.67, 0.7], "600 K": [0.68, 0.68, 0.68, 0.71], "900 K": [0.69, 0.69, 0.69, 0.72]}, "seebeck_mass_in_electron_masses": {"300 K": [0.83, 0.88, 0.98, 1.3], "600 K": [0.98, 0.99, 1.0, 1.2], "900 K": [1.1, 1.1, 1.1, 1.3]}, "highest_power_factor_over_relaxation_time_1e10_W_per_m_K2_s": {"300 K": 6.2, "600 K": 21, "900 K": 42}, "doping_at_that_power_factor_per_cm3": {"300 K": 1e+20, "600 K": 7e+20, "900 K": 1e+21}, "seebeck_coefficient_at_that_power_factor_microvolt_per_K": {"300 K": 121, "600 K": 85, "900 K": 106}, "with_a_coefficient_of_at_least_100_microvolt_per_K": {"highest_power_factor_over_relaxation_time_1e10_W_per_m_K2_s": {"600 K": 21}, "doping_at_that_power_factor_per_cm3": {"600 K": 5e+20}, "seebeck_coefficient_at_that_power_factor_microvolt_per_K": {"600 K": 100}}, "gap_of_these_bands_eV": 1.7}, "structure": {"cell": {"a": 3.844, "c": 6.334}, "sites": [["Ga", "2b", "1/3", "2/3", 0], ["P", "2b", "1/3", "2/3", 0.3739]], "relaxed_in": "r²SCAN", "starting_structure": "a calculated one from the Open Quantum Materials Database"}, "ground_state": {"method": "r²SCAN", "program": "dft", "energy_above_hull_meV_per_atom": 10, "magnetic_order": "none"}, "notes_on_the_results": {"notes": ["The bands have a gap of 1.70 eV, against a gap of 1.73 eV without spin–orbit coupling.", "Within 0.3 eV of their top, the valence bands have maxima at Γ (one valley), at Γ (one valley, 0.04 eV lower) and at Γ (one valley, 0.23 eV lower).", "The undoped values hang on the gap, and the coefficient above all on the assumption that electrons and holes have the same relaxation time. At 900 K the two sets disagree even in its sign, so the bands alone don't settle it. At 900 K they hold only for a perfect crystal, since a real one's defects can outnumber so few carriers. At 900 K the coefficient can be tens of μV/K off, since the sums count no state over 18 kT from the Fermi level. At 300 and 600 K the gap is too wide for the sums to give them.", "The highest power factor is sought among the dopings of 10¹⁷ to 10²¹ per cm³ that give the coefficient the carriers' own sign, and leave the Fermi level within 0.5 eV of the gap. At 600 K its coefficient is under 100 μV/K in size, so the carriers' own conduction of heat would leave a poor thermoelectric.", "The remaining notes are on the crystal's structure and ground state.", "The crystal lies 10 meV per atom above another structure of this formula, a measured one (COD 9008846) in space group F-43m."], "on_the_method": {"known_error": "In our only tests with gaps over 1 eV in r²SCAN, on three oxides and TiCoSb, whose gaps reach 2.2 eV, it fell short of all 14 measured coefficients, typically by a third."}}, "run_times": {"this_property": ["r²SCAN+SOC single point with band energies (4 atoms, 144 k-points, bands at 56 k-points): 18 s on 4 vCPUs (AMD EPYC).", "r²SCAN+SOC single point with band energies, 2 runs (4 atoms, 144 k-points): 9 s (bands at 130 k-points) and 9 s (bands at 241 k-points) on 16 vCPUs.", "BoltzTraP2, band interpolation and Boltzmann transport (4 atoms, 12 bands, 395 irreducible k-points): 10 s on 4 vCPUs (AMD EPYC).", "BoltzTraP2, band interpolation and search for valleys (4 atoms, 12 bands, 395 irreducible k-points): 8 s on 4 vCPUs (AMD EPYC).", "Together these used 7.2 vCPU-minutes."]}}